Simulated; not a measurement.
{"defect": "a vacancy of N", "passivant": "O", "place": "4.1 Å into the GaN from interface 1, the Ga face, (0001), of GaN under Al₂O₃", "stack": "Al₂O₃ on GaN(0001)", "series": ["the passivants of one N vacancy (at N93, a vacancy of N) in a stack of Al₂O₃ on GaN(0001), by the passivant", "O at the N vacancy of GaN in a stack of Al₂O₃ on GaN(0001), by its depth at interface 1, the Ga face, (0001), of GaN under Al₂O₃"], "model": "The clean cell has 285 atoms and is 11.5 × 11.5 Å in the plane. It repeats 13 Å of GaN and 11 Å of amorphous Al₂O₃, with no vacuum. The cell is a periodic stack of 13 Å of GaN(0001), at its own r²SCAN lattice in the plane, and 11 Å of amorphous Al₂O₃, of about 3.2 g/cm³. The channel's two faces have 14 Ga–O, 12 N–Al, 3 N–H and 1 Ga–H bonds. The film has just enough oxygen to close every shell. The learned potentials NEP89 and PET-MAD melted the film and cooled it over about 110 ps, with restraints that kept the faces' chosen bonds, the layers and a small dipole, and hindered its crystallising. It was chosen from several such quenches for a clean gap and a weak field in the channel, in r²SCAN. r²SCAN made and undid 24 defects in it, to let it settle, and relaxed its atoms and its period. A real interface has many local structures, and this is only one model. The disorder of so small a cell leaves a built-in field of about 0.9 V/nm in the film, in HSE06, which shifts its levels with depth. The Al₂O₃ has partly ordered, following the crystal, with its O in five planes, so it is no true glass, though its band edges are taken as the glass's.", "method": "Plane-wave PAW DFT in our DFT code, with waves that fade out about a cutoff of 510 eV and end at 561, the one k-point (¼, ¼, ¼) and 0.01 eV of Gaussian smearing. The meta-GGA r²SCAN and the screened hybrid HSE06 each relaxed all the atoms, at a fixed lattice. The learned potential PET-MAD, which knows no charge, relaxed 86 starts of the bare defect and 52 with the passivant, and proposed their forms. Rough neutral single points, and then the relaxed states' orbitals, suggested which charges could be stable with the Fermi level between about -0.2 and 3.5 eV on HSE06's scale below. No charge past ±4 was tried, nor past ±2 in a cell that differs from the clean one only by an O atom or an added H. r²SCAN relaxed the likeliest forms, and any that were built by rule, with the charge +3, +2, +1, 0, −1, −2, −3 or −4 when bare and +1 or 0 with the passivant. In each charge that the bare defect or the passivated one held, it also relaxed any new form among the lowest two that another learned potential found from those forms and 32 or more distortions. For the bare and the passivated defect that search had two rounds, whose starts and forms are counted together, repeats included. The second had more and other distortions, and handed up to twice as many forms to r²SCAN. HSE06 relaxed the lowest of them, and further starts. Each charge's lowest state was then solved again with a free spin and a search for lower electronic states. A charge counts only if it stays at the defect, and its periodic images are removed by this study's own solution of Komsa and Pasquarello's model for layered dielectrics. The single points are only of the charges that HSE06 holds. So small a cell can't show a shallow level. A layer's band edges are calculated apart, in the same functional on a k-mesh, and lined up by the potential at its inner atoms. They are the bulk material's, and lack a thin layer's confinement, though a monolayer's are those of the lone sheet. A crystal's have r²SCAN's shift from spin–orbit coupling, which nothing else has, and a glass's lie in the tails of its bands. No energy has vibrations or temperature.", "known_errors": "Against 10 measured activation energies of H₂'s reaction with dangling bonds and of the H's loss, with zero-point terms, HSE06 was 0.35 eV off on average (16% of their size). That missed our marks, but beat predicting no change between like cases. The others' mean misses were: HISS 0.36 eV (17%), r²SCAN 0.39 eV (18%). At the Si and Ge of a channel, its barriers counted from H₂ in the gas were on average 0.33 eV too low (21%), and its energies to free an H atom 0.48 eV too high (18%). Some of the measured barriers count from H₂ dissolved in the oxide, which could move that first error by 0.1 eV (6%) either way. Those are all in Si, SiGe, SiC or SiO₂, and no other material's, passivant's or step's energy was checked. r²SCAN's anharmonic X–H stretches were on average 2.6% from 12 measured ones, some of them on free surfaces. That failed our check, as it did no better between like cases than predicting no change. Against 10 measured levels of dangling bonds at Si and SiC under SiO₂, HSE06 was 0.58 eV off on average (28% of the gap). That failed our check, as it did no better between like cases than predicting no change. On Si its +1/0 levels were on average 0.31 eV too low (28%), and its 0/−1 levels 0.13 eV too high (12%). On SiC those of a C adatom over a second-layer C, which may not be the measured centre, were 2.01 eV too high (62%). On the hollow site, which was tried afterwards, its +1/0 level was 0.43 eV too low (13%), and its 0/−1 level 0.92 eV too high (28%). Against 46 measured levels of main-group defects in bulk crystals, placed in the middle of such stacks' channels, HSE06 gave a value for 43, and was 0.13 eV off on average (7% of the gap). That missed our marks, but beat predicting no change between like cases. Against 24 measured levels of transition metals placed likewise, HSE06 was 0.18 eV off on average (13% of the gap). That passed our check. Against 9 measured levels in insulators, which are less surely assigned, HSE06 gave a value for 7, and was 0.54 eV off on average (8% of the insulator's calculated gap), mostly too low. That missed our marks, but beat predicting no change between like cases. Against 36 measured valence offsets at insulators, HSE06 was 0.73 eV off on average (36% of their size), mostly too low. That missed our marks, but beat predicting no change between like cases. HSE06's isotropic hyperfine couplings were a median of 22% from 9 measured ones. That missed our marks, but beat predicting no change between like cases. This stack's HSE06 barrier for holes from GaN into amorphous Al₂O₃, at its (0001) face, is 0.65 eV (60%) under the median of 5 laboratories' measurements, which span 1.4 eV. This stack's HSE06 barrier for holes from GaN into amorphous Al₂O₃, at its (000-1) face, is 0.56 eV (28%) under one laboratory's measurement. This stack's HSE06 barrier for electrons from GaN into amorphous Al₂O₃, at its (0001) face, is 0.40 eV (18%) under one laboratory's measurement. A 4×4 k-mesh moved r²SCAN's formation energies of seven defects by up to 0.03 eV (about 1%) in a stack on Si that is 12 Å wide, and a Si vacancy's by 0.18 eV (about 5%) in one of 11 Å. The search for forms had one round unless the method says two, and it can miss a lower one, above all in a glass. After one round, a harder search put some charge over 0.1 eV lower in r²SCAN in 18 of 70 random defects, by 0.55 eV on average (19% of those formation energies) and up to 1.3. After two, a third round did so in 8 of 50 others, by 0.47 eV on average (23% of those formation energies) and up to 1.0. A state with fewer than two unpaired electrons had our DFT code's light search for lower electronic states, and its standard one lowered none of 180 such states. In 139 defects, VASP's r²SCAN levels on the same structures differed by 0.02 eV on average (0.8% of the first layer's HSE06 gap). In 73 cases drawn at random, a wider search from another seed found a passivated form over 0.1 eV lower in r²SCAN for 21, by up to 3.44 eV (74% of its binding energy). In 69 cases, VASP's r²SCAN binding energy on the same structures differed by 0.03 eV on average (0.5%).", "notes": ["With the passivant: None of the other charges that were tried gave HSE06 a deep level in that range. This cell can't show a shallow level."], "conventions": "Edges, levels and orbitals count from each functional's own valence edge of GaN, where that layer comes nearest to the bare defect. A built-in field makes that edge vary with depth, which moves any energy that changes the charge. A binding energy is what it takes to remove the passivant, and a reaction energy is negative where passivation gives energy off. An energy at an edge or at mid-gap has the Fermi level there in GaN, and each defect in its lowest held charge. Atoms keep their numbers in the clean stack, added ones follow those, and z runs across the layers. Each near atom is at its periodic image nearest the defect, so a bond may cross the cell's edge. An IAO charge is an atom's charge in our DFT code's intrinsic atomic orbitals.", "band_edges_eV": {"HSE06": {"GaN": {"valence": 0.0, "conduction": 3.21}, "amorphous Al₂O₃": {"valence": -0.39, "conduction": 5.05}}, "HISS": {"GaN": {"valence": 0.0, "conduction": 4.06}, "amorphous Al₂O₃": {"valence": -0.64, "conduction": 5.87}}, "TASK": {"GaN": {"valence": 0.0, "conduction": 3.11}, "amorphous Al₂O₃": {"valence": -0.23, "conduction": 5.89}}, "r²SCAN": {"GaN": {"valence": 0.0, "conduction": 2.36}, "amorphous Al₂O₃": {"valence": -0.13, "conduction": 4.25}}, "G₀W₀ from HSE06, in the bulk crystal, on HSE06's scale, with no like correction to the defect's levels": {"known_error": "G₀W₀'s edges aren't shown to be better than the hybrids'. It has no vertex terms or vibrations, its gap of Si is 1.41 eV, or 26% over the 1.12 measured at room temperature, and a start from r²SCAN made seven crystals' gaps 6 to 15% narrower.", "GaN": {"valence": -0.8, "conduction": 3.11}}}, "binding_energy_eV": {"against a free O atom": {"with both in charge +1": {"HSE06": 7.89, "HISS": 8.16, "r²SCAN": 8.24}, "at the valence edge": {"HSE06": 6.92, "HISS": 6.37, "r²SCAN": 8.24}, "at mid-gap": {"HSE06": 7.89, "HISS": 8.16, "r²SCAN": 8.24}, "at the conduction edge": {"HSE06": 7.45, "HISS": 7.08, "r²SCAN": 8.16}}}, "reaction_energy_at_mid-gap_eV": {"exchanging atoms with O₂ molecules": {"HSE06": -5.18, "HISS": -5.63, "r²SCAN": -5.41}, "from H₂O, giving off H₂": {"HSE06": -2.56, "HISS": -2.87, "r²SCAN": -2.92}}, "effect on the gap of GaN": {"bare, it has a deep level in the gap; with the passivant, it has the charge +1 across the gap, as a fixed charge or an ionised donor": ["HSE06", "HISS", "r²SCAN"]}, "lowest_held_charges_as_the_Fermi_level_rises_through_that_gap": {"bare": {"HSE06": ["+3", "+1", "0", "−1"], "HISS": ["+3", "+1", "0", "−1"], "TASK": ["+1", "0", "−1"], "r²SCAN": ["+1", "0"]}, "passivated": {"HSE06": ["+1"], "HISS": ["+1"], "r²SCAN": ["+1"]}}, "charge_transition_levels_eV": {"bare": {"+3/+2, which are never the lowest together in HSE06": {"HSE06": 0.52, "HISS": 0.92, "TASK": 0.03, "r²SCAN": -0.06}, "+3/+1": {"HSE06": 0.49, "HISS": 0.9, "TASK": -0.06, "r²SCAN": -0.07}, "+2/+1, which are never the lowest together in HSE06": {"HSE06": 0.45, "HISS": 0.87, "TASK": -0.14, "r²SCAN": -0.08}, "+1/0": {"HSE06": 2.95, "HISS": 3.49, "TASK": 2.52, "r²SCAN": 2.29}, "0/−1": {"HSE06": 3.02, "HISS": 3.54, "TASK": 2.56, "r²SCAN": 2.44}}, "passivated": "No deep level was found."}, "agreement_of_the_functionals": {"spread_of_the_binding_energy_at_mid-gap": "0.35 eV, or 4% of HSE06's binding energy", "all_give_the_reaction_with_the_elements_one_sign": true, "all_give_one_effect_on_the_gap": true}, "bare_at_mid-gap_in_HSE06": [{"charge": "+1", "net_spin_moment_mu_B": 0, "atoms": [{"atom": "Ga108", "bonds_angstrom": {"N92": 1.927, "N96": 1.927, "N123": 1.945}, "bond_angles_degrees": [108.7, 110.1, 111.8], "iao_charge": 0.68, "iao_charge_in_the_clean_stack": 0.85}, {"atom": "Ga109", "bonds_angstrom": {"N94": 1.923, "N97": 1.93, "N124": 1.961}, "bond_angles_degrees": [109.8, 110.7, 110.9], "iao_charge": 0.69, "iao_charge_in_the_clean_stack": 0.85}, {"atom": "Ga118", "bonds_angstrom": {"N104": 1.91, "N103": 1.921, "N133": 1.939}, "bond_angles_degrees": [111.2, 111.9, 113.0], "iao_charge": 0.72, "iao_charge_in_the_clean_stack": 0.85}, {"atom": "Ga78", "bonds_angstrom": {"N64": 1.913, "N73": 1.913, "N63": 1.916}, "bond_angles_degrees": [111.8, 112.2, 112.7], "iao_charge": 0.74, "iao_charge_in_the_clean_stack": 0.85}], "distances_across_the_defect_angstrom": {"Ga108–Ga109": 3.21, "Ga108–Ga78": 3.24, "Ga109–Ga78": 3.28, "Ga109–Ga118": 3.29, "Ga108–Ga118": 3.3, "Ga118–Ga78": 3.35}, "largest_move_of_a_host_atom_angstrom": {"within 5 Å": 0.1, "beyond": 0.05}, "localised_orbitals": [{"eV": -0.18, "spin": "both", "filling": 1.0, "share_on_the_near_atoms": 0.77, "largest_shares": {"Ga108": 0.12, "Ga109": 0.12, "Ga118": 0.1, "Ga78": 0.09}}, {"eV": 3.42, "spin": "both", "filling": 0.0, "share_on_the_near_atoms": 0.71, "largest_shares": {"Ga78": 0.19, "Ga118": 0.16, "N133": 0.06, "Ga108": 0.05}}, {"eV": 3.51, "spin": "both", "filling": 0.0, "share_on_the_near_atoms": 0.58, "largest_shares": {"Ga109": 0.16, "Ga78": 0.09, "Ga118": 0.07, "Ga108": 0.04}}, {"eV": 3.73, "spin": "both", "filling": 0.0, "share_on_the_near_atoms": 0.74, "largest_shares": {"Ga108": 0.25, "Ga109": 0.09, "Ga118": 0.08, "Ga78": 0.05}}], "included_correction_for_periodic_images_eV": 0.11}], "passivated_in_HSE06": [{"charge": "+1", "net_spin_moment_mu_B": 0, "atoms": [{"atom": "O286", "bonds_angstrom": {"Ga108": 2.034, "Ga109": 2.034, "Ga118": 2.057, "Ga78": 2.07}, "bond_angles_degrees": [107.3, 108.5, 108.7, 110.2, 110.7, 111.4], "iao_charge": -0.7}], "new_bonds_angstrom": {"Ga78–O286": 2.07, "Ga108–O286": 2.03, "Ga109–O286": 2.03, "Ga118–O286": 2.06}, "largest_move_of_a_host_atom_angstrom": {"within 5 Å": 0.1, "beyond": 0.05}, "included_correction_for_periodic_images_eV": 0.11, "near_atoms_angstrom": {"O286": [0.0, 0.0, 0.0], "Ga108": [1.41, -1.34, 0.61], "Ga109": [0.48, 1.87, 0.65], "Ga118": [-1.88, -0.54, 0.65], "Ga78": [0.01, 0.0, -2.07], "Ga138": [0.0, -0.04, 3.06], "N123": [1.37, -1.28, 2.54], "N94": [-0.87, 3.04, -0.02], "N103": [-2.17, -2.31, -0.02], "N124": [0.48, 1.76, 2.59], "N104": [-3.08, 0.76, -0.04], "N92": [0.87, -3.05, -0.02], "N96": [3.08, -0.74, -0.09], "N73": [-1.76, -0.51, -2.6], "N64": [0.44, 1.78, -2.6], "N97": [2.2, 2.3, -0.06], "N133": [-1.82, -0.52, 2.59]}}], "charges_tried_and_not_held_with_the_passivant": {"HSE06": {"0": "an electron lay in the stack's own empty states, wholly or in part"}, "r²SCAN": {"0": "an electron lay in the stack's own empty states, wholly or in part"}}, "run_times": ["r²SCAN relaxation in our DFT code, 27 runs (284 to 285 atoms): 87 to 3,165 s each on 16 vCPUs (AMD EPYC, AMD EPYC 9755, Intel Xeon).", "search of the defect's forms with the learned potential PET-MAD, 4 runs (284 to 285 atoms): 197 to 323 s each on 16 vCPUs (AMD EPYC, Intel Xeon).", "r²SCAN single point with a search for lower states in our DFT code, 6 runs (284 to 285 atoms): 141 to 670 s each on 16 vCPUs (AMD EPYC, Intel Xeon).", "r²SCAN rough single points on the proposed forms in our DFT code, 8 runs (284 to 285 atoms): 64 to 263 s each on 16 vCPUs (AMD EPYC, AMD EPYC 9755, Intel Xeon, Intel Xeon 6975P-C).", "relaxations with a learned potential, and not DFT, 12 runs (284 to 285 atoms): 4 to 14 s each on one shared H100.", "r²SCAN relaxation in our DFT code, 10 runs (284 to 285 atoms): 11 to 24 s each on one H100.", "HSE06 relaxation in our DFT code (285 atoms): 342 s on 16 vCPUs (AMD EPYC).", "HSE06 single point with a search for lower states in our DFT code (285 atoms): 611 s on 32 vCPUs (AMD EPYC).", "HSE06 relaxation in our DFT code, 11 runs (284 to 285 atoms): 16 to 44 s each on one H100.", "HSE06 single point with a search for lower states in our DFT code, 6 runs (284 to 285 atoms): 39 to 49 s each on one H100.", "HISS single point with a search for lower states in our DFT code, 6 runs (284 to 285 atoms): 607 to 1,497 s each on 32 vCPUs (AMD EPYC, Intel Xeon).", "TASK single point with a search for lower states in our DFT code, 6 runs (284 to 285 atoms): 132 to 926 s each on 16 vCPUs (AMD EPYC, Intel Xeon).", "r²SCAN single point with a search for lower states in our DFT code (285 atoms): 18 s on one H100.", "HISS single point with a search for lower states in our DFT code (285 atoms): 89 s on one H100."]}